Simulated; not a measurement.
{"formula": "LaIr3Si7", "space_group": "R-3c", "property": "Mössbauer parameters", "of": {"nucleus": "193Ir"}, "method": {"name": "r²SCAN", "program": "dft", "known_error": "These runs use's own PAW data, which differ from the ground state's."}, "notes": ["Spin–orbit coupling is left out, which can move the gradients at and beside Ir. In our tests it moved some heavy elements' by next to nothing, and Bi's in Bi₂Se₃ by over half.", "The line was fitted to shifts from −2.26 to +0.26 mm/s, so one outside that range may be further off.", "The remaining notes are on the crystal's structure and ground state.", "In an intermetallic compound, boride, carbide or silicide of a transition metal, the gap in r²SCAN can be too wide as well as too narrow."], "structure": {"cell": {"a": 7.682, "c": 20.334}, "sites": [["La", "6b", 0, 0, 0], ["Ir", "18e", 0.3172, 0, 0.25], ["Si", "6a", 0, 0, 0.25], ["Si", "36f", 0.0111, 0.1991, 0.1382]], "relaxed_in": "r²SCAN", "starting_structure": "a calculated one from the Alexandria database"}, "values": {"sites": {"Ir": {"isomer_shift_mm_per_s": 0.33, "quadrupole_splitting_mm_per_s": -2.32, "Vzz_1e21_V_per_m2": -13.9, "asymmetry": 0.71, "Vzz_axis": "at 90° to its shortest bond (to Si)"}}}, "ground_state": {"method": "r²SCAN", "program": "dft", "energy_above_hull_meV_per_atom": 25, "magnetic_order": "none"}, "notes_on_the_results": {"notes": ["The parameters are for atoms at rest. Velocities are for the γ ray of 73 keV. The splitting has the sign of eQVzz, for the ground level's tabulated quadrupole moment Q of +751 mb (Stone, IAEA, INDC(NDS)-0833, 2021).", "By Löwdin's projections in the DFT code, Ir's d orbitals hold 8.05 electrons, and dxy + dx²−y² − (dxz + dyz)/2 − dz² is −0.20, with z along the axis of Vzz. These counts move charge from anions to cations, so they compare only between sites with like neighbours, and to about 0.03 electron. A positive imbalance makes Vzz more positive, but uneven p orbitals, which aren't counted, often outweigh it.", "The isomer shift is against Ir metal, from the density at the nucleus by a straight line that is fitted to the measured shifts of 7 sites. So few sites make the known error itself unsure, and five of them are complex ions, which we calculated in salts of our own choice."]}, "run_times": {"this_property": ["r²SCAN single point with electric field gradients (22 atoms, 5×5×5 k-mesh): 21 s on 4 vCPUs (Intel Xeon).", "r²SCAN single point (22 atoms, 5×5×5 k-mesh): 22 s on 4 vCPUs (AMD EPYC).", "Together these used 2.9 vCPU-minutes."]}}